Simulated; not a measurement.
{"material": "amorphous La₀.₆Al₀.₄O₀.₉₁N₀.₃₉ on 4H-SiC", "family": "amorphous insulators on GaN and silicon carbide", "design": {"channel": "4H-SiC", "host": "La", "guest": "Al", "share": 0.4, "nitrogen": 0.3}, "what": "one periodic stack of amorphous La₀.₆Al₀.₄O₀.₉₁N₀.₃₉ and 4H-SiC(0001), with two interfaces", "formula": "Al18La27C120H24N21O48Si120", "method": "Quenched from the melt with the learned potential PET-MAD, and partly relaxed in r²SCAN with the channel's inner planes held. The barriers use this stack's line-up, HSE06 edges for the channel, and dielectric-dependent PBE0 edges for the vibrating glass. The channel is two mirrored halves, whose backs are capped with hydrogen and face each other across a gap.", "check_against_measurements": {"summary": "Barriers for holes were compared with 18 photoemission values from three groups, mostly of simple oxides on GaN. A change of insulator within one group's values was 0.63 eV off, against 1.03 eV for predicting no change, but among the metal oxides alone it was hardly better than predicting no change. Barriers for electrons failed the same check (1.6 eV off, no better than no change), and oxynitrides, the interface's own dipole and the other properties are unchecked.", "properties": {"barrier for holes": {"bar": "missed, with an error in a change of 0.63 eV, where 0.5 was allowed and predicting no change gives 1.03", "least_change_taken_as_resolved": "0.65 eV"}}, "failed": {"barrier for electrons": "an error in a change of 1.63 eV, against a bar of 0.50 and 1.60 for predicting no change"}}, "known_limit": "Against 12 measured cases on GaN and SiC, ten of this method's conduction edges were within about 0.8 eV, as often high as low. MgO's was about 3 eV too low, and that of an oxide of Al and Ti 1.5 eV too high. So a change in the barrier for electrons between insulators was no better than predicting none.", "caveats": ["By our own rule, a cell is partly crystallised if its cations' strongest Bragg peak is over half a perfect crystal's. Glassy ones have 0.15 to 0.4 of it, and some lie between.", "The hybrid's gaps of these glasses can miss those of real films by about 2 eV either way. Silica's is 9.9 eV against a measured 8.9 (Afanas'ev and Stesmans, 2000), and MgO's barriers on GaN are 2.3 eV for holes and 0.1 for electrons, against a measured 1.2 and 2.8 (Supardan and colleagues, 2019)."], "quench_ps": 13.8, "partly_crystallised": false, "strongest_bragg_peak_of_the_cations": 0.209, "barriers_ev": {"electrons": -0.103, "holes": 0.829}, "r2scan_gap_at_one_k_point_ev": 0.601, "largest_force_left_ev_angstrom": 0.335, "structure_from_learned_potential": {"lattice_angstrom": [[9.228, 5.328, 0.0], [-9.228, 5.328, 0.0], [0.0, 0.0, 47.611]], "sites_fractional": [["Si", 0.9973, 0.5003, 0.5763], ["Si", 0.1598, 0.8343, 0.5796], ["Si", 0.9983, 0.0028, 0.5758], ["Si", 0.1671, 0.3375, 0.5762], ["Si", 0.3357, 0.6763, 0.5788], ["Si", 0.3325, 0.1777, 0.5747], ["Si", 0.5018, 0.5006, 0.5634], ["Si", 0.6656, 0.8328, 0.5776], ["Si", 0.4919, 0.0076, 0.575], ["Si", 0.6679, 0.3336, 0.5758], ["Si", 0.8266, 0.6621, 0.5757], ["Si", 0.8274, 0.1634, 0.5766], ["C", 0.1659, 0.6687, 0.5643], ["C", 0.3239, 0.0031, 0.5628], ["C", 0.1639, 0.171, 0.5621], ["C", 0.3342, 0.5046, 0.5628], ["C", 0.4998, 0.8394, 0.5637], ["C", 0.5034, 0.3337, 0.5606], ["C", 0.6663, 0.6703, 0.5608], ["C", 0.8305, 0.9993, 0.5628], ["C", 0.6647, 0.1678, 0.5622], ["C", 0.8328, 0.4995, 0.5618], ["C", 0.9954, 0.8328, 0.5635], ["C", 0.998, 0.3333, 0.5636], ["Si", 0.1668, 0.6679, 0.5239], ["Si", 0.3305, 0.9995, 0.5232], ["Si", 0.1653, 0.1666, 0.5227], ["Si", 0.3321, 0.5013, 0.522], ["Si", 0.4999, 0.8347, 0.5236], ["Si", 0.501, 0.332, 0.5211], ["Si", 0.6681, 0.669, 0.5214], ["Si", 0.8324, 0.9998, 0.5232], ["Si", 0.6669, 0.1667, 0.5228], ["Si", 0.834, 0.4999, 0.5227], ["Si", 0.0, 0.8332, 0.5236], ["Si", 0.9991, 0.3328, 0.5233], ["C", 0.1667, 0.5, 0.5096], ["C", 0.3333, 0.8333, 0.5096], ["C", 0.1667, 1.0, 0.5096], ["C", 0.3333, 0.3333, 0.5096], ["C", 0.5, 0.6667, 0.5096], ["C", 0.5, 0.1667, 0.5096], ["C", 0.6667, 0.5, 0.5096], ["C", 0.8333, 0.8333, 0.5096], ["C", 0.6667, 1.0, 0.5096], ["C", 0.8333, 0.3333, 0.5096], ["C", 0.0, 0.6667, 0.5096], ["C", 0.0, 0.1667, 0.5096], ["Si", 0.1667, 0.5, 0.4698], ["Si", 0.3333, 0.8333, 0.4698], ["Si", 0.1667, 1.0, 0.4698], ["Si", 0.3333, 0.3333, 0.4698], ["Si", 0.5, 0.6667, 0.4698], ["Si", 0.5, 0.1667, 0.4698], ["Si", 0.6667, 0.5, 0.4698], ["Si", 0.8333, 0.8333, 0.4698], ["Si", 0.6667, 1.0, 0.4698], ["Si", 0.8333, 0.3333, 0.4698], ["Si", 0.0, 0.6667, 0.4698], ["Si", 0.0, 0.1667, 0.4698], ["C", 0.1667, 0.6667, 0.4566], ["C", 0.3333, 0.0, 0.4566], ["C", 0.1667, 0.1667, 0.4566], ["C", 0.3333, 0.5, 0.4566], ["C", 0.5, 0.8333, 0.4566], ["C", 0.5, 0.3333, 0.4566], ["C", 0.6667, 0.6667, 0.4566], ["C", 0.8333, 0.0, 0.4566], ["C", 0.6667, 0.1667, 0.4566], ["C", 0.8333, 0.5, 0.4566], ["C", 0.0, 0.8333, 0.4566], ["C", 0.0, 0.3333, 0.4566], ["Si", 0.1667, 0.6667, 0.4169], ["Si", 0.3333, 0.0, 0.4169], ["Si", 0.1667, 0.1667, 0.4169], ["Si", 0.3333, 0.5, 0.4169], ["Si", 0.5, 0.8333, 0.4169], ["Si", 0.5, 0.3333, 0.4169], ["Si", 0.6667, 0.6667, 0.4169], ["Si", 0.8333, 0.0, 0.4169], ["Si", 0.6667, 0.1667, 0.4169], ["Si", 0.8333, 0.5, 0.4169], ["Si", 0.0, 0.8333, 0.4169], ["Si", 0.0, 0.3333, 0.4169], ["C", 1.0, 0.5, 0.4038], ["C", 0.1667, 0.8333, 0.4038], ["C", 0.0, 0.0, 0.4038], ["C", 0.1667, 0.3333, 0.4038], ["C", 0.3333, 0.6667, 0.4038], ["C", 0.3333, 0.1667, 0.4038], ["C", 0.5, 0.5, 0.4038], ["C", 0.6667, 0.8333, 0.4038], ["C", 0.5, 1.0, 0.4038], ["C", 0.6667, 0.3333, 0.4038], ["C", 0.8333, 0.6667, 0.4038], ["C", 0.8333, 0.1667, 0.4038], ["Si", 1.0, 0.5, 0.3641], ["Si", 0.1667, 0.8333, 0.3641], ["Si", 0.0, 0.0, 0.3641], ["Si", 0.1667, 0.3333, 0.3641], ["Si", 0.3333, 0.6667, 0.3641], ["Si", 0.3333, 0.1667, 0.3641], ["Si", 0.5, 0.5, 0.3641], ["Si", 0.6667, 0.8333, 0.3641], ["Si", 0.5, 1.0, 0.3641], ["Si", 0.6667, 0.3333, 0.3641], ["Si", 0.8333, 0.6667, 0.3641], ["Si", 0.8333, 0.1667, 0.3641], ["C", 0.1667, 0.6667, 0.3508], ["C", 0.3333, 0.0, 0.3508], ["C", 0.1667, 0.1667, 0.3508], ["C", 0.3333, 0.5, 0.3508], ["C", 0.5, 0.8333, 0.3508], ["C", 0.5, 0.3333, 0.3508], ["C", 0.6667, 0.6667, 0.3508], ["C", 0.8333, 0.0, 0.3508], ["C", 0.6667, 0.1667, 0.3508], ["C", 0.8333, 0.5, 0.3508], ["C", 0.0, 0.8333, 0.3508], ["C", 0.0, 0.3333, 0.3508], ["H", 0.1667, 0.6667, 0.3283], ["H", 0.3333, 0.0, 0.3283], ["H", 0.1667, 0.1667, 0.3283], ["H", 0.3333, 0.5, 0.3283], ["H", 0.5, 0.8333, 0.3283], ["H", 0.5, 0.3333, 0.3283], ["H", 0.6667, 0.6667, 0.3283], ["H", 0.8333, 0.0, 0.3283], ["H", 0.6667, 0.1667, 0.3283], ["H", 0.8333, 0.5, 0.3283], ["H", 0.0, 0.8333, 0.3283], ["H", 0.0, 0.3333, 0.3283], ["Si", 0.9996, 0.4984, 0.9986], ["Si", 0.1713, 0.8361, 0.0015], ["Si", 0.0006, 0.0023, 0.0007], ["Si", 0.1697, 0.3343, 0.9972], ["Si", 0.3342, 0.6677, 0.9978], ["Si", 0.3314, 0.1665, 0.0007], ["Si", 0.5043, 0.5039, 0.0015], ["Si", 0.668, 0.8338, 0.9996], ["Si", 0.5037, 0.0031, 0.9997], ["Si", 0.666, 0.3347, 0.0005], ["Si", 0.8328, 0.6672, 0.0004], ["Si", 0.8353, 0.1696, 0.9995], ["C", 0.1672, 0.6666, 0.0127], ["C", 0.3369, 0.0008, 0.0139], ["C", 0.1658, 0.1677, 0.0135], ["C", 0.3347, 0.5022, 0.0124], ["C", 0.5017, 0.8347, 0.0122], ["C", 0.5, 0.3343, 0.0137], ["C", 0.67, 0.671, 0.0141], ["C", 0.8329, 0.0009, 0.0132], ["C", 0.6679, 0.1686, 0.0132], ["C", 0.8335, 0.5009, 0.0129], ["C", 0.0021, 0.8344, 0.0127], ["C", 0.002, 0.3341, 0.0125], ["Si", 0.167, 0.6662, 0.0525], ["Si", 0.3343, 1.0, 0.0532], ["Si", 0.1663, 0.1674, 0.0528], ["Si", 0.3328, 0.5003, 0.0522], ["Si", 0.5001, 0.8333, 0.0524], ["Si", 0.4999, 0.3334, 0.0531], ["Si", 0.6672, 0.6678, 0.0533], ["Si", 0.8331, 0.0004, 0.0528], ["Si", 0.6669, 0.1669, 0.0528], ["Si", 0.8335, 0.5, 0.0527], ["Si", 0.0004, 0.8335, 0.0529], ["Si", 0.0007, 0.3335, 0.0522], ["C", 0.1667, 0.5, 0.066], ["C", 0.3333, 0.8333, 0.066], ["C", 0.1667, 1.0, 0.066], ["C", 0.3333, 0.3333, 0.066], ["C", 0.5, 0.6667, 0.066], ["C", 0.5, 0.1667, 0.066], ["C", 0.6667, 0.5, 0.066], ["C", 0.8333, 0.8333, 0.066], ["C", 0.6667, 1.0, 0.066], ["C", 0.8333, 0.3333, 0.066], ["C", 0.0, 0.6667, 0.066], ["C", 0.0, 0.1667, 0.066], ["Si", 0.1667, 0.5, 0.1058], ["Si", 0.3333, 0.8333, 0.1058], ["Si", 0.1667, 1.0, 0.1058], ["Si", 0.3333, 0.3333, 0.1058], ["Si", 0.5, 0.6667, 0.1058], ["Si", 0.5, 0.1667, 0.1058], ["Si", 0.6667, 0.5, 0.1058], ["Si", 0.8333, 0.8333, 0.1058], ["Si", 0.6667, 1.0, 0.1058], ["Si", 0.8333, 0.3333, 0.1058], ["Si", 0.0, 0.6667, 0.1058], ["Si", 0.0, 0.1667, 0.1058], ["C", 0.1667, 0.6667, 0.119], ["C", 0.3333, 0.0, 0.119], ["C", 0.1667, 0.1667, 0.119], ["C", 0.3333, 0.5, 0.119], ["C", 0.5, 0.8333, 0.119], ["C", 0.5, 0.3333, 0.119], ["C", 0.6667, 0.6667, 0.119], ["C", 0.8333, 0.0, 0.119], ["C", 0.6667, 0.1667, 0.119], ["C", 0.8333, 0.5, 0.119], ["C", 0.0, 0.8333, 0.119], ["C", 0.0, 0.3333, 0.119], ["Si", 0.1667, 0.6667, 0.1587], ["Si", 0.3333, 0.0, 0.1587], ["Si", 0.1667, 0.1667, 0.1587], ["Si", 0.3333, 0.5, 0.1587], ["Si", 0.5, 0.8333, 0.1587], ["Si", 0.5, 0.3333, 0.1587], ["Si", 0.6667, 0.6667, 0.1587], ["Si", 0.8333, 0.0, 0.1587], ["Si", 0.6667, 0.1667, 0.1587], ["Si", 0.8333, 0.5, 0.1587], ["Si", 0.0, 0.8333, 0.1587], ["Si", 0.0, 0.3333, 0.1587], ["C", 1.0, 0.5, 0.1718], ["C", 0.1667, 0.8333, 0.1718], ["C", 0.0, 0.0, 0.1718], ["C", 0.1667, 0.3333, 0.1718], ["C", 0.3333, 0.6667, 0.1718], ["C", 0.3333, 0.1667, 0.1718], ["C", 0.5, 0.5, 0.1718], ["C", 0.6667, 0.8333, 0.1718], ["C", 0.5, 1.0, 0.1718], ["C", 0.6667, 0.3333, 0.1718], ["C", 0.8333, 0.6667, 0.1718], ["C", 0.8333, 0.1667, 0.1718], ["Si", 1.0, 0.5, 0.2115], ["Si", 0.1667, 0.8333, 0.2115], ["Si", 0.0, 0.0, 0.2115], ["Si", 0.1667, 0.3333, 0.2115], ["Si", 0.3333, 0.6667, 0.2115], ["Si", 0.3333, 0.1667, 0.2115], ["Si", 0.5, 0.5, 0.2115], ["Si", 0.6667, 0.8333, 0.2115], ["Si", 0.5, 1.0, 0.2115], ["Si", 0.6667, 0.3333, 0.2115], ["Si", 0.8333, 0.6667, 0.2115], ["Si", 0.8333, 0.1667, 0.2115], ["C", 0.1667, 0.6667, 0.2248], ["C", 0.3333, 0.0, 0.2248], ["C", 0.1667, 0.1667, 0.2248], ["C", 0.3333, 0.5, 0.2248], ["C", 0.5, 0.8333, 0.2248], ["C", 0.5, 0.3333, 0.2248], ["C", 0.6667, 0.6667, 0.2248], ["C", 0.8333, 0.0, 0.2248], ["C", 0.6667, 0.1667, 0.2248], ["C", 0.8333, 0.5, 0.2248], ["C", 0.0, 0.8333, 0.2248], ["C", 0.0, 0.3333, 0.2248], ["H", 0.1667, 0.6667, 0.2473], ["H", 0.3333, 0.0, 0.2473], ["H", 0.1667, 0.1667, 0.2473], ["H", 0.3333, 0.5, 0.2473], ["H", 0.5, 0.8333, 0.2473], ["H", 0.5, 0.3333, 0.2473], ["H", 0.6667, 0.6667, 0.2473], ["H", 0.8333, 0.0, 0.2473], ["H", 0.6667, 0.1667, 0.2473], ["H", 0.8333, 0.5, 0.2473], ["H", 0.0, 0.8333, 0.2473], ["H", 0.0, 0.3333, 0.2473], ["O", 0.8193, 0.1519, 0.611], ["N", 0.8824, 0.0932, 0.7288], ["O", 0.253, 0.5641, 0.7285], ["O", 0.185, 0.3577, 0.6103], ["O", 0.7656, 0.5228, 0.815], ["N", 0.8903, 0.5928, 0.8704], ["La", 0.1733, 0.6716, 0.6435], ["Al", 0.6755, 0.1815, 0.9485], ["N", 0.4721, 0.2985, 0.78], ["La", 0.0105, 0.2061, 0.6414], ["O", 0.0541, 0.6328, 0.7963], ["N", 0.6674, 0.832, 0.9613], ["Al", 0.8333, 0.0042, 0.9498], ["O", 0.5821, 0.8399, 0.744], ["N", 0.3355, 0.6865, 0.9618], ["N", 0.6388, 0.569, 0.7396], ["O", 0.6552, 0.0671, 0.8555], ["Al", 0.6642, 0.6661, 0.9457], ["O", 0.3662, 0.8346, 0.7889], ["La", 0.5283, 0.4519, 0.8247], ["La", 0.8695, 0.8212, 0.6409], ["O", 0.3211, 0.0091, 0.7195], ["O", 0.351, 0.2277, 0.6075], ["Al", 0.8743, 0.4799, 0.7934], ["La", 0.4431, 0.9746, 0.8814], ["La", 0.4784, 0.6576, 0.8826], ["O", 0.308, 0.0353, 0.914], ["La", 0.0914, 0.1026, 0.7899], ["N", 0.6641, 0.8068, 0.613], ["N", 0.6965, 0.7402, 0.8558], ["Al", 0.4597, 0.0339, 0.6951], ["O", 0.5305, 0.5186, 0.9677], ["O", 0.0295, 0.2901, 0.7775], ["La", 0.2307, 0.1213, 0.8667], ["O", 0.2116, 0.3138, 0.8959], ["O", 0.9891, 0.7807, 0.7294], ["O", 0.5388, 0.2695, 0.7278], ["O", 0.7868, 0.986, 0.6677], ["O", 0.9422, 0.2868, 0.6842], ["La", 0.3665, 0.3359, 0.9356], ["La", 0.8364, 0.0126, 0.8639], ["Al", 0.1653, 0.6702, 0.9497], ["O", 0.0536, 0.4459, 0.8735], ["La", 0.0448, 0.8994, 0.9268], ["O", 0.4781, 0.0286, 0.6085], ["La", 0.432, 0.0728, 0.8061], ["O", 0.7188, 0.254, 0.9138], ["Al", 0.8231, 0.7181, 0.8794], ["O", 0.3239, 0.488, 0.848], ["N", 0.0036, 0.507, 0.9629], ["O", 0.9784, 0.9914, 0.9663], ["O", 0.857, 0.0369, 0.8093], ["O", 0.9789, 0.4938, 0.6114], ["Al", 0.1591, 0.3667, 0.8647], ["La", 0.9782, 0.7592, 0.8274], ["O", 0.5174, 0.8547, 0.9111], ["La", 0.2073, 0.7943, 0.751], ["Al", 0.8364, 0.6685, 0.7508], ["O", 0.1867, 0.8454, 0.9652], ["Al", 0.8171, 0.4906, 0.6249], ["N", 0.835, 0.4781, 0.7559], ["La", 0.5883, 0.9486, 0.6367], ["O", 0.8492, 0.3272, 0.8133], ["N", 0.7935, 0.6346, 0.6103], ["O", 0.5401, 0.5672, 0.917], ["N", 0.3237, 0.1524, 0.9659], ["Al", 0.6327, 0.3963, 0.7552], ["O", 0.2505, 0.0121, 0.7698], ["La", 0.004, 0.3694, 0.7331], ["O", 0.8712, 0.7948, 0.7804], ["La", 0.6314, 0.4252, 0.6886], ["O", 0.0953, 0.0552, 0.6669], ["N", 0.8241, 0.1601, 0.9631], ["O", 0.0047, 0.0154, 0.6103], ["La", 0.2972, 0.0622, 0.6401], ["N", 0.4781, 0.2271, 0.8494], ["O", 0.4964, 0.1788, 0.6718], ["Al", 0.5017, 0.8359, 0.9481], ["N", 0.0948, 0.6859, 0.9162], ["O", 0.6367, 0.071, 0.7085], ["O", 0.2351, 0.2177, 0.7394], ["O", 0.6932, 0.1005, 0.7745], ["N", 0.3936, 0.8539, 0.6763], ["La", 0.026, 0.323, 0.9294], ["N", 0.3481, 0.6735, 0.6148], ["Al", 0.8125, 0.1097, 0.6944], ["La", 0.4735, 0.5487, 0.6238], ["O", 0.1792, 0.0116, 0.8234], ["O", 0.5296, 0.5717, 0.6704], ["O", 0.6687, 0.3276, 0.9657], ["La", 0.479, 0.7232, 0.7019], ["O", 0.8207, 0.6693, 0.9657], ["La", 0.392, 0.4688, 0.7541], ["N", 0.1537, 0.8329, 0.6158], ["O", 0.0792, 0.2026, 0.8458], ["O", 0.835, 0.5291, 0.661], ["O", 0.8054, 0.7238, 0.9165], ["N", 0.5084, 0.0095, 0.9611], ["La", 0.754, 0.3328, 0.8587], ["O", 0.9922, 0.8974, 0.8748], ["N", 0.2457, 0.7629, 0.8565], ["O", 0.4562, 0.594, 0.7952], ["N", 0.1787, 0.3332, 0.9618], ["Al", 0.085, 0.6349, 0.8794], ["La", 0.8376, 0.512, 0.9299], ["Al", 0.6942, 0.0294, 0.7415], ["O", 0.9007, 0.0491, 0.9153], ["Al", 0.3452, 0.0159, 0.9504], ["O", 0.6705, 0.336, 0.61], ["La", 0.2567, 0.6334, 0.8172], ["Al", 0.3663, 0.1587, 0.7456], ["La", 0.6639, 0.8184, 0.7887], ["La", 0.0571, 0.015, 0.7134], ["Al", 0.8555, 0.1901, 0.7947]]}, "structure_after_r2scan": {"lattice_angstrom": [[9.228, 5.328, 0.0], [-9.228, 5.328, 0.0], [0.0, 0.0, 47.611]], "sites_fractional": [["Si", 0.9995, 0.4992, 0.5755], ["Si", 0.1602, 0.832, 0.5793], ["Si", 0.9997, 0.0017, 0.576], ["Si", 0.1667, 0.3351, 0.5764], ["Si", 0.3376, 0.674, 0.5785], ["Si", 0.3325, 0.1756, 0.5751], ["Si", 0.5006, 0.4987, 0.5631], ["Si", 0.6679, 0.8328, 0.5773], ["Si", 0.4932, 0.0054, 0.5752], ["Si", 0.6692, 0.3323, 0.576], ["Si", 0.8259, 0.66, 0.5757], ["Si", 0.8308, 0.1639, 0.577], ["C", 0.1676, 0.6679, 0.5641], ["C", 0.3257, 0.0021, 0.563], ["C", 0.1649, 0.1694, 0.5622], ["C", 0.3335, 0.5025, 0.5625], ["C", 0.5011, 0.8383, 0.5636], ["C", 0.5036, 0.3328, 0.561], ["C", 0.6655, 0.6682, 0.5608], ["C", 0.8327, 0.9996, 0.5629], ["C", 0.6659, 0.1665, 0.5626], ["C", 0.8336, 0.4984, 0.5617], ["C", 0.9956, 0.8315, 0.5636], ["C", 0.999, 0.3324, 0.5633], ["Si", 0.1673, 0.6679, 0.5238], ["Si", 0.3304, 0.9993, 0.5233], ["Si", 0.1652, 0.1662, 0.5229], ["Si", 0.3316, 0.5008, 0.5219], ["Si", 0.5003, 0.8348, 0.5236], ["Si", 0.5011, 0.3316, 0.5212], ["Si", 0.668, 0.6688, 0.5212], ["Si", 0.8327, 0.0001, 0.5233], ["Si", 0.6674, 0.1667, 0.5231], ["Si", 0.8341, 0.4996, 0.5227], ["Si", 0.9999, 0.8328, 0.5236], ["Si", 0.9991, 0.3322, 0.5233], ["C", 0.1667, 0.5, 0.5096], ["C", 0.3333, 0.8333, 0.5096], ["C", 0.1667, 1.0, 0.5096], ["C", 0.3333, 0.3333, 0.5096], ["C", 0.5, 0.6667, 0.5096], ["C", 0.5, 0.1667, 0.5096], ["C", 0.6667, 0.5, 0.5096], ["C", 0.8333, 0.8333, 0.5096], ["C", 0.6667, 1.0, 0.5096], ["C", 0.8333, 0.3333, 0.5096], ["C", 0.0, 0.6667, 0.5096], ["C", 0.0, 0.1667, 0.5096], ["Si", 0.1667, 0.5, 0.4698], ["Si", 0.3333, 0.8333, 0.4698], ["Si", 0.1667, 1.0, 0.4698], ["Si", 0.3333, 0.3333, 0.4698], ["Si", 0.5, 0.6667, 0.4698], ["Si", 0.5, 0.1667, 0.4698], ["Si", 0.6667, 0.5, 0.4698], ["Si", 0.8333, 0.8333, 0.4698], ["Si", 0.6667, 1.0, 0.4698], ["Si", 0.8333, 0.3333, 0.4698], ["Si", 0.0, 0.6667, 0.4698], ["Si", 0.0, 0.1667, 0.4698], ["C", 0.1667, 0.6667, 0.4566], ["C", 0.3333, 0.0, 0.4566], ["C", 0.1667, 0.1667, 0.4566], ["C", 0.3333, 0.5, 0.4566], ["C", 0.5, 0.8333, 0.4566], ["C", 0.5, 0.3333, 0.4566], ["C", 0.6667, 0.6667, 0.4566], ["C", 0.8333, 0.0, 0.4566], ["C", 0.6667, 0.1667, 0.4566], ["C", 0.8333, 0.5, 0.4566], ["C", 0.0, 0.8333, 0.4566], ["C", 0.0, 0.3333, 0.4566], ["Si", 0.1667, 0.6667, 0.4169], ["Si", 0.3333, 0.0, 0.4169], ["Si", 0.1667, 0.1667, 0.4169], ["Si", 0.3333, 0.5, 0.4169], ["Si", 0.5, 0.8333, 0.4169], ["Si", 0.5, 0.3333, 0.4169], ["Si", 0.6667, 0.6667, 0.4169], ["Si", 0.8333, 0.0, 0.4169], ["Si", 0.6667, 0.1667, 0.4169], ["Si", 0.8333, 0.5, 0.4169], ["Si", 0.0, 0.8333, 0.4169], ["Si", 0.0, 0.3333, 0.4169], ["C", 1.0, 0.5, 0.4038], ["C", 0.1667, 0.8333, 0.4038], ["C", 0.0, 0.0, 0.4038], ["C", 0.1667, 0.3333, 0.4038], ["C", 0.3333, 0.6667, 0.4038], ["C", 0.3333, 0.1667, 0.4038], ["C", 0.5, 0.5, 0.4038], ["C", 0.6667, 0.8333, 0.4038], ["C", 0.5, 1.0, 0.4038], ["C", 0.6667, 0.3333, 0.4038], ["C", 0.8333, 0.6667, 0.4038], ["C", 0.8333, 0.1667, 0.4038], ["Si", 1.0, 0.5, 0.3641], ["Si", 0.1667, 0.8333, 0.3641], ["Si", 0.0, 0.0, 0.3641], ["Si", 0.1667, 0.3333, 0.3641], ["Si", 0.3333, 0.6667, 0.3641], ["Si", 0.3333, 0.1667, 0.3641], ["Si", 0.5, 0.5, 0.3641], ["Si", 0.6667, 0.8333, 0.3641], ["Si", 0.5, 1.0, 0.3641], ["Si", 0.6667, 0.3333, 0.3641], ["Si", 0.8333, 0.6667, 0.3641], ["Si", 0.8333, 0.1667, 0.3641], ["C", 0.1667, 0.6667, 0.3508], ["C", 0.3333, 0.0, 0.3508], ["C", 0.1667, 0.1667, 0.3508], ["C", 0.3333, 0.5, 0.3508], ["C", 0.5, 0.8333, 0.3508], ["C", 0.5, 0.3333, 0.3508], ["C", 0.6667, 0.6667, 0.3508], ["C", 0.8333, 0.0, 0.3508], ["C", 0.6667, 0.1667, 0.3508], ["C", 0.8333, 0.5, 0.3508], ["C", 0.0, 0.8333, 0.3508], ["C", 0.0, 0.3333, 0.3508], ["H", 0.1667, 0.6667, 0.3283], ["H", 0.3333, 0.0, 0.3283], ["H", 0.1667, 0.1667, 0.3283], ["H", 0.3333, 0.5, 0.3283], ["H", 0.5, 0.8333, 0.3283], ["H", 0.5, 0.3333, 0.3283], ["H", 0.6667, 0.6667, 0.3283], ["H", 0.8333, 0.0, 0.3283], ["H", 0.6667, 0.1667, 0.3283], ["H", 0.8333, 0.5, 0.3283], ["H", 0.0, 0.8333, 0.3283], ["H", 0.0, 0.3333, 0.3283], ["Si", 0.9988, 0.4962, 0.9986], ["Si", 0.17, 0.8333, 0.0014], ["Si", 1.0, 0.9991, 0.0006], ["Si", 0.1692, 0.3315, 0.998], ["Si", 0.3327, 0.6642, 0.9985], ["Si", 0.3291, 0.1613, 0.0007], ["Si", 0.5026, 0.5034, 0.002], ["Si", 0.6684, 0.831, 0.9996], ["Si", 0.5036, 0.9999, 0.9998], ["Si", 0.665, 0.3324, 0.0004], ["Si", 0.8323, 0.6636, 0.0009], ["Si", 0.8361, 0.1669, 0.9996], ["C", 0.1661, 0.6647, 0.0129], ["C", 0.3366, 0.9976, 0.0138], ["C", 0.1648, 0.1643, 0.0136], ["C", 0.3335, 0.5, 0.013], ["C", 0.5018, 0.8323, 0.0122], ["C", 0.4986, 0.3323, 0.0132], ["C", 0.6699, 0.6688, 0.0143], ["C", 0.833, 0.9985, 0.0131], ["C", 0.6677, 0.1664, 0.013], ["C", 0.8326, 0.4977, 0.0131], ["C", 0.0016, 0.832, 0.0127], ["C", 0.0016, 0.3322, 0.0126], ["Si", 0.1665, 0.6658, 0.0526], ["Si", 0.3343, 0.9993, 0.0532], ["Si", 0.1659, 0.1666, 0.0528], ["Si", 0.3325, 0.4998, 0.0525], ["Si", 0.5003, 0.833, 0.0525], ["Si", 0.4995, 0.333, 0.0529], ["Si", 0.6673, 0.6675, 0.0534], ["Si", 0.8331, 0.9999, 0.0528], ["Si", 0.6668, 0.1665, 0.0528], ["Si", 0.8332, 0.4993, 0.0527], ["Si", 0.0004, 0.833, 0.0529], ["Si", 0.0005, 0.3331, 0.0523], ["C", 0.1667, 0.5, 0.066], ["C", 0.3333, 0.8333, 0.066], ["C", 0.1667, 1.0, 0.066], ["C", 0.3333, 0.3333, 0.066], ["C", 0.5, 0.6667, 0.066], ["C", 0.5, 0.1667, 0.066], ["C", 0.6667, 0.5, 0.066], ["C", 0.8333, 0.8333, 0.066], ["C", 0.6667, 1.0, 0.066], ["C", 0.8333, 0.3333, 0.066], ["C", 0.0, 0.6667, 0.066], ["C", 0.0, 0.1667, 0.066], ["Si", 0.1667, 0.5, 0.1058], ["Si", 0.3333, 0.8333, 0.1058], ["Si", 0.1667, 1.0, 0.1058], ["Si", 0.3333, 0.3333, 0.1058], ["Si", 0.5, 0.6667, 0.1058], ["Si", 0.5, 0.1667, 0.1058], ["Si", 0.6667, 0.5, 0.1058], ["Si", 0.8333, 0.8333, 0.1058], ["Si", 0.6667, 1.0, 0.1058], ["Si", 0.8333, 0.3333, 0.1058], ["Si", 0.0, 0.6667, 0.1058], ["Si", 0.0, 0.1667, 0.1058], ["C", 0.1667, 0.6667, 0.119], ["C", 0.3333, 0.0, 0.119], ["C", 0.1667, 0.1667, 0.119], ["C", 0.3333, 0.5, 0.119], ["C", 0.5, 0.8333, 0.119], ["C", 0.5, 0.3333, 0.119], ["C", 0.6667, 0.6667, 0.119], ["C", 0.8333, 0.0, 0.119], ["C", 0.6667, 0.1667, 0.119], ["C", 0.8333, 0.5, 0.119], ["C", 0.0, 0.8333, 0.119], ["C", 0.0, 0.3333, 0.119], ["Si", 0.1667, 0.6667, 0.1587], ["Si", 0.3333, 0.0, 0.1587], ["Si", 0.1667, 0.1667, 0.1587], ["Si", 0.3333, 0.5, 0.1587], ["Si", 0.5, 0.8333, 0.1587], ["Si", 0.5, 0.3333, 0.1587], ["Si", 0.6667, 0.6667, 0.1587], ["Si", 0.8333, 0.0, 0.1587], ["Si", 0.6667, 0.1667, 0.1587], ["Si", 0.8333, 0.5, 0.1587], ["Si", 0.0, 0.8333, 0.1587], ["Si", 0.0, 0.3333, 0.1587], ["C", 1.0, 0.5, 0.1718], ["C", 0.1667, 0.8333, 0.1718], ["C", 0.0, 0.0, 0.1718], ["C", 0.1667, 0.3333, 0.1718], ["C", 0.3333, 0.6667, 0.1718], ["C", 0.3333, 0.1667, 0.1718], ["C", 0.5, 0.5, 0.1718], ["C", 0.6667, 0.8333, 0.1718], ["C", 0.5, 1.0, 0.1718], ["C", 0.6667, 0.3333, 0.1718], ["C", 0.8333, 0.6667, 0.1718], ["C", 0.8333, 0.1667, 0.1718], ["Si", 1.0, 0.5, 0.2115], ["Si", 0.1667, 0.8333, 0.2115], ["Si", 0.0, 0.0, 0.2115], ["Si", 0.1667, 0.3333, 0.2115], ["Si", 0.3333, 0.6667, 0.2115], ["Si", 0.3333, 0.1667, 0.2115], ["Si", 0.5, 0.5, 0.2115], ["Si", 0.6667, 0.8333, 0.2115], ["Si", 0.5, 1.0, 0.2115], ["Si", 0.6667, 0.3333, 0.2115], ["Si", 0.8333, 0.6667, 0.2115], ["Si", 0.8333, 0.1667, 0.2115], ["C", 0.1667, 0.6667, 0.2248], ["C", 0.3333, 0.0, 0.2248], ["C", 0.1667, 0.1667, 0.2248], ["C", 0.3333, 0.5, 0.2248], ["C", 0.5, 0.8333, 0.2248], ["C", 0.5, 0.3333, 0.2248], ["C", 0.6667, 0.6667, 0.2248], ["C", 0.8333, 0.0, 0.2248], ["C", 0.6667, 0.1667, 0.2248], ["C", 0.8333, 0.5, 0.2248], ["C", 0.0, 0.8333, 0.2248], ["C", 0.0, 0.3333, 0.2248], ["H", 0.1667, 0.6667, 0.2473], ["H", 0.3333, 0.0, 0.2473], ["H", 0.1667, 0.1667, 0.2473], ["H", 0.3333, 0.5, 0.2473], ["H", 0.5, 0.8333, 0.2473], ["H", 0.5, 0.3333, 0.2473], ["H", 0.6667, 0.6667, 0.2473], ["H", 0.8333, 0.0, 0.2473], ["H", 0.6667, 0.1667, 0.2473], ["H", 0.8333, 0.5, 0.2473], ["H", 0.0, 0.8333, 0.2473], ["H", 0.0, 0.3333, 0.2473], ["O", 0.828, 0.1538, 0.6115], ["N", 0.8432, 0.0061, 0.7312], ["O", 0.2607, 0.556, 0.7284], ["O", 0.1817, 0.3515, 0.6106], ["O", 0.8017, 0.5509, 0.8112], ["N", 0.8816, 0.5699, 0.8733], ["La", 0.1786, 0.668, 0.6423], ["Al", 0.6786, 0.1787, 0.9491], ["N", 0.4982, 0.3028, 0.7794], ["La", 0.0185, 0.1951, 0.6426], ["O", 0.0769, 0.6075, 0.7947], ["N", 0.6688, 0.828, 0.9611], ["Al", 0.8345, 0.0001, 0.9492], ["O", 0.5293, 0.837, 0.742], ["N", 0.3337, 0.6805, 0.9626], ["N", 0.684, 0.6081, 0.7481], ["O", 0.636, 0.0401, 0.858], ["Al", 0.6731, 0.6626, 0.9465], ["O", 0.3837, 0.8464, 0.7943], ["La", 0.5671, 0.475, 0.8243], ["La", 0.8776, 0.8164, 0.6411], ["O", 0.3752, 0.0298, 0.723], ["O", 0.3507, 0.2207, 0.6082], ["Al", 0.8895, 0.4701, 0.7938], ["La", 0.4112, 0.9215, 0.8819], ["La", 0.4811, 0.615, 0.8865], ["O", 0.3172, 0.0319, 0.9133], ["La", 0.0997, 0.088, 0.7903], ["N", 0.6699, 0.8072, 0.6126], ["N", 0.6876, 0.7181, 0.8581], ["Al", 0.4799, 0.032, 0.6945], ["O", 0.5247, 0.5248, 0.9681], ["O", 0.023, 0.2756, 0.7757], ["La", 0.2558, 0.1366, 0.8666], ["O", 0.2365, 0.3296, 0.8968], ["O", 0.033, 0.7687, 0.7288], ["O", 0.5341, 0.3207, 0.726], ["O", 0.7953, 0.9771, 0.6668], ["O", 0.9715, 0.2556, 0.6899], ["La", 0.3692, 0.3297, 0.9385], ["La", 0.8291, 0.9903, 0.8623], ["Al", 0.1655, 0.666, 0.9499], ["O", 0.048, 0.4254, 0.8768], ["La", 0.0525, 0.9056, 0.9257], ["O", 0.4792, 0.0206, 0.6089], ["La", 0.4649, 0.0901, 0.807], ["O", 0.7316, 0.2554, 0.9149], ["Al", 0.829, 0.7086, 0.8794], ["O", 0.3256, 0.4748, 0.8478], ["N", 0.0025, 0.5041, 0.9628], ["O", 0.9773, 0.9857, 0.966], ["O", 0.8545, 0.0228, 0.8075], ["O", 0.9852, 0.4942, 0.6104], ["Al", 0.1607, 0.3588, 0.8657], ["La", 0.0283, 0.7593, 0.8288], ["O", 0.5022, 0.818, 0.9112], ["La", 0.267, 0.8114, 0.7524], ["Al", 0.8863, 0.6734, 0.7524], ["O", 0.1861, 0.8403, 0.9652], ["Al", 0.8267, 0.491, 0.6239], ["N", 0.8512, 0.4713, 0.7555], ["La", 0.6014, 0.9514, 0.6366], ["O", 0.8369, 0.308, 0.8137], ["N", 0.7913, 0.6294, 0.6103], ["O", 0.578, 0.5324, 0.9177], ["N", 0.3179, 0.1393, 0.9659], ["Al", 0.6559, 0.4166, 0.7552], ["O", 0.2755, 0.0176, 0.771], ["La", 0.0142, 0.3814, 0.7344], ["O", 0.9414, 0.8263, 0.7781], ["La", 0.6391, 0.4118, 0.6834], ["O", 0.1001, 0.0322, 0.6686], ["N", 0.8258, 0.1556, 0.9633], ["O", 0.0078, 0.0121, 0.6105], ["La", 0.3009, 0.0522, 0.6401], ["N", 0.4994, 0.2484, 0.8492], ["O", 0.5066, 0.1702, 0.6705], ["Al", 0.5, 0.8256, 0.9485], ["N", 0.1103, 0.6881, 0.9154], ["O", 0.6625, 0.0883, 0.7071], ["O", 0.2384, 0.2071, 0.742], ["O", 0.6945, 0.1054, 0.7721], ["N", 0.403, 0.8525, 0.6759], ["La", 0.0284, 0.321, 0.9304], ["N", 0.3529, 0.6684, 0.6143], ["Al", 0.8262, 0.0806, 0.6973], ["La", 0.4874, 0.5509, 0.6228], ["O", 0.2062, 0.0164, 0.8253], ["O", 0.5383, 0.5621, 0.6692], ["O", 0.6654, 0.3226, 0.9655], ["La", 0.4738, 0.7125, 0.7001], ["O", 0.8193, 0.6611, 0.9662], ["La", 0.409, 0.4636, 0.7517], ["N", 0.1517, 0.8265, 0.6156], ["O", 0.0775, 0.1907, 0.8485], ["O", 0.8574, 0.5304, 0.6598], ["O", 0.8182, 0.7373, 0.9166], ["N", 0.5105, 0.0034, 0.9605], ["La", 0.7453, 0.3043, 0.863], ["O", 0.9964, 0.8855, 0.8728], ["N", 0.2187, 0.7323, 0.8546], ["O", 0.4742, 0.5932, 0.7923], ["N", 0.1797, 0.329, 0.9626], ["Al", 0.0744, 0.6099, 0.8804], ["La", 0.8357, 0.5103, 0.9296], ["Al", 0.6775, 0.0167, 0.7407], ["O", 0.9042, 0.0473, 0.9146], ["Al", 0.347, 0.0084, 0.9502], ["O", 0.6754, 0.3357, 0.6104], ["La", 0.2823, 0.628, 0.8163], ["Al", 0.387, 0.1686, 0.7476], ["La", 0.7027, 0.8042, 0.7775], ["La", 0.0645, 0.9939, 0.7167], ["Al", 0.8518, 0.1768, 0.7935]]}, "definitions": "The barrier for holes is the channel's valence edge less the insulator's, and that for electrons is the insulator's conduction edge less the channel's. By our own rule, the glass's valence edge passes over one filled level for every 20 anions, which in oxides usually puts it 0.2 to 0.7 eV under the highest, and with nitrogen can put it further. Its conduction edge passes over up to as many empty levels that are spread over fewer than ten atoms.", "run_times": ["r²SCAN and HSE06 on the channel's crystal (8 atoms): 8 s on 16 vCPUs (Intel Xeon).", "melt, quench and vibrations of the glass with PET-MAD, 6 runs (104 atoms): 1,958 to 2,063 s each on 4 vCPUs (AMD EPYC).", "r²SCAN relaxation of the glass in the DFT code, 6 runs (104 atoms): 198 to 858 s each on 16 vCPUs (AMD EPYC, Intel Xeon).", "levels of the glass in the DFT code, once with HSE06 and twice with dielectric-dependent PBE0, 6 runs (104 atoms): 335 to 653 s each on 16 vCPUs (AMD EPYC, Intel Xeon).", "melt and quench of the insulator on the channel with PET-MAD, 10 runs (282 atoms): 725 to 1,823 s each on 16 vCPUs (AMD EPYC, Intel Xeon).", "r²SCAN relaxation of the stack in the DFT code, 10 runs (378 atoms): 339 to 571 s each on 16 vCPUs (AMD EPYC, Intel Xeon)."]}